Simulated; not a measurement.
{"formula": "Li2UN2", "space_group": "P-3m1", "property": "electronic permittivity and Born charges", "method": {"name": "HSE06 perturbation theory, with the ions held, on the structure from r²SCAN, in its magnetic order", "program": "dft", "known_error": "In our tests of HSE06 on 15 magnetic insulators, beside four in which it gave no value or didn't finish, the electronic permittivity was typically 6% from the measured one, and no crystal's mean error was much over 10%, except in two compounds of Eu, whose values were 20 and 51% too high."}, "notes": ["HSE06, or a U, can also open a gap in a crystal that is really a metal, and an insulator's response then doesn't apply to it.", "The indices and the reflectance, at normal incidence, hold well below the gap and above the vibrations, and the polarisability is by Clausius and Mossotti's relation. A single permittivity is a mean over directions, and the single index and the reflectance follow from the mean electronic permittivity. The principal indices are listed lowest first, and the birefringence is their spread.", "Tensors have x along a and y in the plane of a and b, and a Born tensor is that of the atom at its site's listed position, with a row for each direction of the field.", "The structure's stability wasn't tested in HSE06.", "The remaining notes are on the crystal's structure and ground state.", "A partly filled 5f shell has several states in r²SCAN, and a calculation can end in one that is up to 0.1 eV per atom above the lowest, with another gap and another ranking of the magnetic orders. In our tests, r²SCAN's volumes for metals with moments on uranium ran from 4% too small to 7% too large. In our tests against measurement, r²SCAN bound U₂N₃ too strongly, by 0.12 to 0.15 eV per atom, though it had UN's formation energy right.", "Spin–orbit coupling, which is left out, splits the 5f bands of uranium, and DFT can miss strong correlation in them, so the real states at the Fermi level may be quite different.", "r²SCAN can give a metal moments that are too large, or that the real one lacks, and can choose the wrong order."], "caution": "Some of these results are doubtful; see the notes after them.", "values": {"electronic_permittivity": 7.59, "refractive_index": 2.75, "principal_refractive_indices": [2.298, 2.956, 2.956], "birefringence": 0.659, "reflectance_below_the_gap": 0.218, "electronic_polarisability_Å3_per_formula_unit": 9.62, "electronic_permittivity_tensor": [[8.74, 0, 0], [0, 8.74, 0], [0, 0, 5.28]], "born_charges_e": [{"site": "Li", "mean": 0.96, "tensor": [[0.78, 0, 0], [0, 0.78, 0], [0, 0, 1.32]]}, {"site": "U", "mean": 4.56, "tensor": [[5.75, 0, 0], [0, 5.75, 0], [0, 0, 2.19]]}, {"site": "N", "mean": -3.24, "tensor": [[-3.65, 0, 0], [0, -3.65, 0], [0, 0, -2.42]]}]}, "structure": {"cell": {"a": 3.507, "c": 5.509}, "sites": [["Li", "2d", "1/3", "2/3", 0.3959], ["U", "1a", 0, 0, 0], ["N", "2d", "1/3", "2/3", 0.772]], "relaxed_in": "r²SCAN", "starting_structure": "a calculated one from the Materials Project"}, "ground_state": {"method": "r²SCAN", "program": "dft", "energy_above_hull_meV_per_atom": 42, "magnetic_order": "antiferromagnetic", "kind_of_order_is_decided_in_this_method": false}, "notes_on_the_results": {"notes": ["The crystal has no gap in r²SCAN, and a separate run found one of 1.62 eV in HSE06. That gap is without spin–orbit coupling, which could narrow or close it.", "Where the gap without exact exchange is narrow or closed, as it is here, HSE06's electronic permittivity can be far off.", "The remaining notes are on the crystal's structure and ground state.", "The crystal's relaxation began in space group P-3 with 15 atoms in the primitive cell, and ended within 0.03 Å of the higher symmetry of space group P-3m1.", "The ground state's moments on uranium are the spins alone, without the orbital moments that spin–orbit coupling brings. The real moments on uranium, and their order, may be quite different, and in many such metals they vanish.", "The magnetic order is undecided, since the lowest states are too close to rank with confidence."]}, "run_times": {"this_property": ["HSE06 single point (10 atoms, 72 k-points, spin-polarised): 76 s on 16 vCPUs (AMD EPYC).", "HSE06 DFPT permittivity and Born charges with their ground state (10 atoms, 72 k-points, 72-point k-mesh for the field's response in a reduced basis, 576-point k-mesh for the sum of the electric susceptibility, 32-point k-mesh for the exact exchange in that response, spin-polarised): 19 min on 16 vCPUs (AMD EPYC).", "Together these used 5.5 vCPU-hours."]}}